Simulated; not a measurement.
{"formula": "Fe2WAl", "space_group": "Fm-3m", "property": "Bader charges", "method": {"name": "r²SCAN, with Bader's analysis of the density", "program": "our DFT code", "known_error": "In our tests on over 100 crystals, our DFT code's and VASP's mean charges of an element differed by 0.01 e in the median, and by about 0.3 e at most, in perchlorates, where our DFT code's match a calculation with all the electrons."}, "notes": ["A Bader charge is not an oxidation state: in a salt it's usually smaller, and in an alloy it also counts how the atoms share the space.", "Our own script averages the atoms' charges, and gives any maximum of the density on a bond between two like atoms of a non-metal or metalloid to those atoms.", "Electrons between the atoms, as in an electride, count as an atom's unless the density has a maximum there.", "The values leave out spin–orbit coupling.", "The remaining notes are on the crystal's structure and ground state.", "r²SCAN puts the magnetic metals Cr, Fe and Co too low in energy beside many of their compounds, so one that has been made can seem unstable, most of all where that element is among its competing phases.", "r²SCAN can give a metal moments that are too large, or that the real one lacks, and can choose the wrong order."], "caution": "The crystal's structure or ground state is in some doubt; see the notes after the results.", "values": {"mean_charges_e": {"Fe": -0.84, "W": -0.04, "Al": 1.72}, "mean_basin_volumes_Å3": {"Fe": 14.1, "W": 16.6, "Al": 6.2}}, "structure": {"cell": {"a": 5.888}, "sites": [["Fe", "8c", 0.25, 0.25, 0.25], ["W", "4a", 0, 0, 0], ["Al", "4b", 0.5, 0.5, 0.5]], "relaxed_in": "r²SCAN", "starting_structure": "a calculated one from the Materials Project"}, "ground_state": {"method": "r²SCAN", "program": "our DFT code", "energy_above_hull_meV_per_atom": 64, "magnetic_order": "antiferromagnetic"}, "notes_on_the_results": {"notes": ["The remaining notes are on the crystal's structure and ground state.", "In its magnetic order, a distortion strains the crystal by up to 1.8%, which is averaged out in the structure that is given."]}, "run_times": {"this_property": ["Our DFT code, r²SCAN single point with Bader charges (8 atoms, 864 k-points, spin-polarised): 86 s on 4 vCPUs (AMD EPYC)."]}}